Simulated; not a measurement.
{"formula": "WB2", "space_group": "P6_3/mmc", "property": "relaxed structure and ground state", "method": {"name": "r²SCAN+D3", "program": "dft", "in_general": "The crystal is relaxed with density functional theory in a plane-wave PAW code, using r²SCAN+D3, with spin. That is r²SCAN, a meta-GGA functional, with the D3(BJ) correction for dispersion forces. DFT starts from a learned potential's guess (PET-MAD or PET-OMat) where that lies near the starting structure, and from the starting structure too where the guess goes far. A few collinear magnetic orders are tried wherever a moment survives, and the relaxation keeps the starting symmetry unless such an order lowers it. All this is at 0 K, for perfectly ordered crystals, without zero-point energy, spin–orbit coupling or a Hubbard U. D3 adds an attraction between pairs of atoms, whose strength goes by their elements and their numbers of neighbours. It is used with Becke–Johnson damping and without its three-body term. D4 has one, but its pair terms differ too, since they depend on charges and have other fitted numbers. In the binding between layers, chains or molecules, that difference outweighed the triples in about half of 38 crystals that we compared. For some elements the pairs' strength can change abruptly with the number of neighbours, which put steps of up to 75 meV per atom in the energies of their measured crystals as we scaled the cells. Such steps turned up with Cr, Mn, Fe, Co, Ni, Ge, Mo, Tc, Ru, Pd, In, Sn, W, Re, Tl and Pb, though seldom with some of them.", "caveats": ["This compound was long called W₂B₅, but is now known to be W₂B₄."]}, "notes": ["The dispersion term of r²SCAN+D3 can change abruptly with an atom's number of neighbours. As we scaled measured crystals' cells, this put steps of up to 8 meV per atom in the energies of some with W. We didn't check this crystal or its elements' references for such a step. One could make its cell and energy wrong."], "structure": {"cell": {"a": 2.998, "c": 13.932}, "sites": [["W", "4f", "1/3", "2/3", 0.6354], ["B", "2b", 0, 0, 0.25], ["B", "2c", "1/3", "2/3", 0.25], ["B", "4f", "1/3", "2/3", 0.0232]], "relaxed_in": "r²SCAN+D3", "starting_structure": "a calculated one from the Materials Project", "before_relaxation": {"space_group": "P6_3/mmc", "cell": {"a": 3.015, "c": 13.957}, "sites": [["W", "4f", "1/3", "2/3", 0.6356], ["B", "2b", 0, 0, 0.25], ["B", "2c", "1/3", "2/3", 0.25], ["B", "4f", "1/3", "2/3", 0.0233]]}}, "values": {"volume_Å3_per_atom": 9.04, "density_g_per_cm3": 12.58, "formation_energy_eV_per_atom": -0.353, "band_gap_eV": 0.0, "magnetic_order": "none"}, "measured": ["Measured at an unlisted temperature: a = 2.983 Å and c = 13.879 Å (Arkiv foer Kemi 30, 115, 1969; COD 1510852). The relaxed volume is 1.4% larger. In the measured cell, the relaxed fractional coordinates put every atom within 0.04 Å of its measured place."], "notes_on_the_results": {"notes": ["Relaxed WB₂: space group P6_3/mmc, 12 atoms in the primitive cell, 9.04 Å³ per atom, 12.58 g/cm³", "Neighbours: W has 10 B (1 at 2.21, 3 at 2.33 and 6 at 2.35 Å) and 7 W (6 at 3.00 and 1 at 3.19 Å). B1 has 3 B at 1.73 Å and 6 W at 2.35 Å. B2 has 3 B at 1.73 Å and 6 W at 2.35 Å. B3 has 3 B at 1.85 Å and 4 W (1 at 2.21 and 3 at 2.33 Å).", "Formation energy: −0.353 eV per atom, from bcc W (space group Im-3m) and α-rhombohedral B (space group R-3m).", "Magnetism: no moments. No lower state came from starting with parallel spins.", "Band gap (r²SCAN+D3): none, so it is a metal. The density of states at the Fermi level, averaged over about 0.1 eV, is 0.24 per eV per atom."]}, "run_times": {"this_calculation": ["The learned potential PET-MAD, first guess at the structure, which DFT may not use (12 atoms): 14 s on 4 vCPUs (Intel Xeon).", "r²SCAN+D3 single point, 5 runs (12 atoms): from 4 s (432 k-points, light settings) to 7 s (1,024 k-points) on 4 vCPUs (AMD EPYC), summing to 26 s.", "r²SCAN+D3 relaxation, 2 runs (12 atoms): 5 s (432 k-points, 6 steps) and 6 s (1,024 k-points, 5 steps) on 16 vCPUs (AMD EPYC).", "r²SCAN+D3 single point with band energies (12 atoms, 507 k-points, bands at 174 k-points): 5 s on 16 vCPUs (AMD EPYC).", "s-dftd3, D3 dispersion energies at several volumes (12 atoms): 1 s on 4 vCPUs (Intel Xeon).", "Together these used 7.0 vCPU-minutes."]}}